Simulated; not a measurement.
{"formula": "RbPuGeS4", "space_group": "P-1", "property": "magnetic ground state among collinear orders", "method": {"name": "r²SCAN+rVV10", "program": "dft", "known_error": "On compounds of Ce, Yb and the actinides in our tests, it told rightly whether a magnet has a net moment or is an antiferromagnet in 29 of 41, and gave moments to 30 of 43 that have no magnetic order."}, "notes": ["The moments are spins alone, and a site's is that within a sphere whose radius is about 0.4 of its atom's shortest bond.", "A label such as S3 counts that element's sites, in the structure's order.", "The values with spin–orbit coupling rest on a further run, with no atom moved and the spins started along c. All the others leave it out. A small change in an actinide's spin doesn't show that the coupling matters little.", "A partly filled 5f shell has several states in r²SCAN, and a calculation can end in one that is up to 0.1 eV per atom above the lowest, with another gap and another ranking of the magnetic orders. An order of the 5f electrons can distort a crystal far more here than it really does: in our tests it strained a cubic one by 3.5%.", "The moments on plutonium are the spins alone, without the orbital moment, which opposes the spin and is usually as large or larger. The real moments on plutonium, and their order, may be quite different, or they may vanish. With five 5f electrons plutonium's real moment is about 1 μB at most, and with six it is zero, so a larger spin here doesn't mean a larger real moment.", "r²SCAN puts the filled 5f levels of plutonium too high and the empty ones too low, so the real gap may be much wider than r²SCAN's.", "With spin–orbit coupling a gap in r²SCAN+rVV10 is usually too narrow, so it needn't be nearer the real one than the gap without."], "caution": "Some of these results are doubtful; see the notes after them.", "structure": {"cell": {"a": 6.583, "b": 6.702, "c": 8.9, "alpha": 89.36, "beta": 71.72, "gamma": 84.15}, "sites": [["Rb", "2i", 0.2376, 0.2517, 0.0602], ["Pu", "2i", 0.2669, 0.2901, 0.5507], ["Ge", "2i", 0.2803, 0.7504, 0.3235], ["S", "2i", 0.0759, 0.7676, 0.171], ["S", "2i", 0.0787, 0.7237, 0.5737], ["S", "2i", 0.4783, 0.5165, 0.7241], ["S", "2i", 0.488, 0.995, 0.3]], "relaxed_in": "r²SCAN+rVV10", "starting_structure": "a calculated one from the Alexandria database"}, "values": {"magnetic_order": "ferromagnetic", "kind_of_order_is_decided_in_this_method": false, "net_moment_μB_per_formula_unit": 5.0, "magnetisation_T": 0.31, "site_moments_μB": {"Pu": 4.77, "S3": -0.03}, "with_spin_orbit": {"sizes_of_spin_moments_μB": {"Pu": 4.59}, "net_spin_moment_μB_per_formula_unit": 4.85}, "without_it_on_the_same_k_points": {"sizes_of_spin_moments_μB": {"Pu": 4.77}, "net_spin_moment_μB_per_formula_unit": 5.0}, "list_of_orders_from_another_structure_or_filling": [{"order": "spins opposed in half of the Pu–Pu pairs at 4.39 Å, half at 5.10 Å, none at 6.54 Å, all at 6.60 Å and half at 8.31 Å", "energy_meV_per_magnetic_atom": -47}, {"order": "spins opposed in half of the Pu–Pu pairs at 4.39 Å, half at 5.10 Å, all at 6.54 Å, all at 6.60 Å and half at 8.31 Å", "energy_meV_per_magnetic_atom": -47}, {"order": "parallel spins", "energy_meV_per_magnetic_atom": 0}, {"order": "spins opposed in none of the Pu–Pu pairs at 4.39 Å, none at 5.10 Å, none at 6.54 Å, none at 6.60 Å and all at 8.31 Å", "energy_meV_per_magnetic_atom": 0.0}]}, "ground_state": {"method": "r²SCAN+rVV10", "program": "dft", "energy_above_hull_meV_per_atom": 0}, "notes_on_the_results": {"notes": ["By their coarse meshes of k-points, the list's energies can be several meV off.", "The crystal's relaxation began in space group P2_1/m with 14 atoms in the primitive cell, and didn't keep that symmetry.", "The magnetic order is undecided, since an order that lay near or below parallel spins in rougher runs has no final run on this structure. The values are for the lowest that has one.", "This is the lowest state found from ten collinear starts. The list's distances and energies, per Pu, are from rougher runs with fewer k-points, on the structure to which parallel spins first relaxed. With the two compared states relaxed and with the full k-points, the best other state lies 5.0 meV per Pu higher. The list leaves out further states, from +1.0 up.", "Parallel spins gain 117 meV per Pu by a distortion that changes the crystal's symmetry, to which an opposed order led. Much of that gain may come from another filling of the f orbitals, and not from the atoms' moves.", "Another order, which lay 47 meV per Pu below parallel spins in the rougher runs, has no final run on this state's structure. So their lead may be smaller.", "The list is from before parallel spins gained 117 meV per Pu, so its differences hold much of that gain, and aren't couplings of the spins."]}}